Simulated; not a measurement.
{"step": "Si–Si + H₂O → Si–OH + H–Si", "site": "a vacancy of O", "place": "5.4 Å into the amorphous SiO₂ from interface 1, amorphous InGaZnO₄ under amorphous SiO₂", "stack": "amorphous SiO₂ on amorphous InGaZnO₄ (model 2)", "series": ["the reactions of one O vacancy (at O130, a vacancy of O) in a stack of amorphous SiO₂ on amorphous InGaZnO₄ (model 2), by the reagent", "the step Si–Si + H₂O → Si–OH + H–Si, at the O vacancy of amorphous SiO₂ in a stack of amorphous SiO₂ on amorphous InGaZnO₄ (model 2), by its depth at interface 1, amorphous InGaZnO₄ under amorphous SiO₂"], "model": "The clean cell has 245 atoms and is 11.0 × 11.0 Å in the plane. It repeats 14 Å of amorphous InGaZnO₄ and 13 Å of amorphous SiO₂, with no vacuum. The periodic stack has 14 Å of amorphous InGaZnO₄ and 13 Å of amorphous SiO₂, with two abrupt interfaces and no hydrogen. Both glasses were melted and quenched together, with walls to keep their cations from mixing, on the learned potential NEP89, and then annealed on the learned potential PET-MAD, while a restraint kept the layers from polarising along the normal. This one was chosen from 8 that r²SCAN relaxed, by their energies, gaps, built-in fields and odd coordinations. r²SCAN aged it by keeping whichever of 280 local disturbances lowered it, and relaxed its atoms and its period at a fixed area. It is one model of many possible local structures.", "method": "Plane-wave PAW DFT in our DFT code, with waves that fade out about a cutoff of 510 eV and end at 561, the one k-point (¼, ¼, ¼) and 0.01 eV of Gaussian smearing. A model of springs sketched routes for this step, with its possible partners and the sides from which they meet. A learned potential followed those, and proposed 4 routes. The meta-GGA r²SCAN took a single point at each one's top, and relaxed the ends of each, with all atoms free in a fixed lattice. It ran a climbing-image nudged elastic band of five inner images on 3 of them, and the one with about the lowest top is given, with a preference for the named bonds and for low ends. The screened hybrid HSE06 then relaxed that route's ends and band again. The values in the double range-separated hybrid HISS are single points on HSE06's structures. The values in r²SCAN+rVV10 and the GGA RPBE are single points on r²SCAN's structures. The periodic images of each stage's fitted dipole are removed by this study's own model of layered dielectrics. Every functional's start, top and end were solved with a search for lower electronic states. This is one step at one site of one model, and another mechanism can be lower. The energies have no vibrations, tunnelling or temperature.", "known_errors": "Against 10 measured activation energies of H₂'s reaction with dangling bonds and of the H's loss, with zero-point terms, HSE06 was 0.35 eV off on average (16% of their size). That missed our marks, but beat predicting no change between like cases. The others' mean misses were: HISS 0.36 eV (17%), r²SCAN 0.39 eV (18%). At the Si and Ge of a channel, its barriers counted from H₂ in the gas were on average 0.33 eV too low (21%), and its energies to free an H atom 0.48 eV too high (18%). Some of the measured barriers count from H₂ dissolved in the oxide, which could move that first error by 0.1 eV (6%) either way. Those are all in Si, SiGe, SiC or SiO₂, and no other material's, passivant's or step's energy was checked. In 162 cases drawn at random, a wider search from another seed found a top over 0.1 eV lower in r²SCAN for 11, by up to 1.05 eV (65% of its barrier). In 124 cases, VASP's r²SCAN barrier on the same structures differed by 0.01 eV on average (0.9%). A site alone was relaxed once from the clean stack's structure, with no search for lower forms. ", "notes": ["In HSE06 and r²SCAN an atom over 5 Å away moves by over 0.4 Å between the ends, so the energies may include a change in the stack itself."], "conventions": "The reaction energy is the end's less the start's. Each is this route's own local minimum, with the reactants or the products side by side, and their lowest form can lie well under it. Atoms keep their numbers in the clean stack, but for added ones and the site's own H, which follow those, and z runs across the layers. Each near atom is given in one periodic image, so a bond may cross the cell's edge. An IAO charge is an atom's charge in our DFT code's intrinsic atomic orbitals.", "bonds_in_HSE06": {"broken": ["Si152–Si170", "O246–H248"], "formed": ["Si152–H248", "Si170–O246"]}, "barrier_eV": {"HSE06": 2.47, "HISS": 2.71, "r²SCAN": 2.42, "r²SCAN+rVV10": 2.44, "RPBE": 2.19}, "reverse_barrier_eV": {"HSE06": 2.45, "HISS": 2.79, "r²SCAN": 2.47, "r²SCAN+rVV10": 2.46, "RPBE": 1.99}, "reaction_energy_eV": {"HSE06": 0.02, "HISS": -0.08, "r²SCAN": -0.05, "r²SCAN+rVV10": -0.02, "RPBE": 0.19}, "eV over the neutral site alone and H₂O in the gas": {"start": {"HSE06": -0.34, "HISS": -0.38, "r²SCAN": -0.57, "r²SCAN+rVV10": -0.78, "RPBE": -0.05}, "top": {"HSE06": 2.13, "HISS": 2.33, "r²SCAN": 1.85, "r²SCAN+rVV10": 1.66, "RPBE": 2.13}, "end": {"HSE06": -0.32, "HISS": -0.46, "r²SCAN": -0.62, "r²SCAN+rVV10": -0.8, "RPBE": 0.14}}, "agreement_of_the_functionals": {"spread_of_the_barrier": "0.52 eV, or 21% of HSE06's barrier", "all_give_the_reaction_energy_one_sign": false}, "paths": {"HSE06": {"distance_along_it_angstrom": [0.0, 1.14, 2.4, 3.65, 4.6, 5.66, 6.56], "uncorrected_energy_eV": [0.0, 0.17, 0.98, 2.47, 0.7, 0.13, 0.01], "lengths_angstrom": {"Si152–Si170": [2.37, 2.38, 2.5, 2.98, 3.4, 3.52, 3.57], "Si152–H248": [3.42, 3.11, 2.43, 1.8, 1.43, 1.43, 1.44], "Si170–O246": [3.15, 2.67, 2.22, 1.85, 1.66, 1.63, 1.62], "O246–H248": [0.96, 0.96, 0.96, 1.14, 1.9, 2.13, 2.19]}}, "r²SCAN": {"distance_along_it_angstrom": [0.0, 1.08, 2.32, 3.49, 4.52, 5.58, 6.48], "uncorrected_energy_eV": [0.0, 0.16, 1.0, 2.42, 0.64, 0.06, -0.06], "lengths_angstrom": {"Si152–Si170": [2.37, 2.38, 2.51, 2.93, 3.37, 3.51, 3.57], "Si152–H248": [3.4, 3.05, 2.38, 1.78, 1.43, 1.43, 1.44], "Si170–O246": [3.13, 2.69, 2.29, 1.89, 1.67, 1.63, 1.63], "O246–H248": [0.97, 0.96, 0.96, 1.19, 1.95, 2.14, 2.2]}}}, "hydrogen's_vibrations_in_r²SCAN": {"moving_atoms_with_all_others_held": ["H248"], "harmonic_modes_per_cm": {"start": [427, 1160, 3652], "top": ["1058i", 1040, 1654], "end": [922, 992, 2422]}, "zero_point_energy_to_add_eV": {"barrier": {"H": -0.158, "D": -0.112}, "reverse_barrier": {"H": -0.102, "D": -0.072}, "reaction_energy": {"H": -0.056, "D": -0.04}}}, "rates": {"about": "Estimates as (kT/h) exp(−barrier/kT), with any zero-point term above, and with no entropy or tunnelling. They are for atoms that already lie as at that end, so the supply of a reactant isn't in them. A barrier under 0.15 eV has none, nor has a path with no top between its ends, or an end that is held or that lies over a dip. The isotope ratio is from the harmonic partition functions of the modes above. An error of 0.1 eV is a factor of 18 at 125 °C, and of 6 at 400 °C.", "forward at 125 °C": {"log10_per_second": {"HSE06": -16.3, "HISS": -19.4, "r²SCAN": -15.7, "r²SCAN+rVV10": -16.0, "RPBE": -12.8}, "spread_in_decades": 6.6, "rate_over_that_with_D_for_every_moving_H": 4.4}, "forward at 400 °C": {"log10_per_second": {"HSE06": -4.2, "HISS": -6.0, "r²SCAN": -3.8, "r²SCAN+rVV10": -3.9, "RPBE": -2.1}, "spread_in_decades": 3.9, "rate_over_that_with_D_for_every_moving_H": 2.6}, "reverse at 125 °C": {"log10_per_second": {"HSE06": -16.8, "HISS": -21.1, "r²SCAN": -17.1, "r²SCAN+rVV10": -16.9, "RPBE": -11.0}, "spread_in_decades": 10.1, "rate_over_that_with_D_for_every_moving_H": 2.5}, "reverse at 400 °C": {"log10_per_second": {"HSE06": -4.4, "HISS": -7.0, "r²SCAN": -4.6, "r²SCAN+rVV10": -4.5, "RPBE": -1.0}, "spread_in_decades": 6.0, "rate_over_that_with_D_for_every_moving_H": 1.9}}, "electrons_in_HSE06": {"gap of amorphous InGaZnO₄, eV": 2.62, "start": {"iao_charges": {"O246": -0.8, "H247": 0.4, "H248": 0.4, "Si170": 1.4, "Si152": 1.4}, "localised orbitals over the valence edge of amorphous InGaZnO₄": [{"eV": -0.56, "spin": "both", "filling": 1.0, "largest_shares": {"O246": 0.56}}, {"eV": -0.09, "spin": "both", "filling": 1.0, "largest_shares": {"Si170": 0.21, "Si152": 0.21, "O194": 0.09, "O220": 0.07}}]}, "top": {"iao_charges": {"O246": -0.72, "H247": 0.41, "H248": 0.2, "Si170": 1.69, "Si152": 1.25}, "localised orbitals over the valence edge of amorphous InGaZnO₄": [{"eV": 1.32, "spin": "both", "filling": 1.0, "largest_shares": {"Si152": 0.23, "H248": 0.23, "O246": 0.16, "O220": 0.08}}]}, "end": {"iao_charges": {"O246": -0.86, "H247": 0.39, "H248": -0.22, "Si170": 1.82, "Si152": 1.62}, "localised orbitals over the valence edge of amorphous InGaZnO₄": [{"eV": -0.67, "spin": "both", "filling": 1.0, "largest_shares": {"H248": 0.26, "O246": 0.13, "O95": 0.11, "O220": 0.09}}]}}, "ends_in_HSE06": {"start": [{"atom": "O246", "bonds_angstrom": {"H248": 0.962, "H247": 0.963}, "bond_angles_degrees": [103.9]}, {"atom": "H247", "bonds_angstrom": {"O246": 0.963}}, {"atom": "H248", "bonds_angstrom": {"O246": 0.962}}, {"atom": "Si170", "bonds_angstrom": {"O97": 1.62, "O194": 1.621, "O118": 1.641, "Si152": 2.368}, "bond_angles_degrees": [100.5, 102.6, 108.1, 108.3, 109.3, 127.3]}, {"atom": "Si152", "bonds_angstrom": {"O95": 1.641, "O213": 1.643, "O220": 1.651, "Si170": 2.368}, "bond_angles_degrees": [104.4, 106.1, 109.6, 109.7, 111.0, 115.5]}], "end": [{"atom": "O246", "bonds_angstrom": {"H247": 0.965, "Si170": 1.623}, "bond_angles_degrees": [116.9]}, {"atom": "H247", "bonds_angstrom": {"O246": 0.965}}, {"atom": "H248", "bonds_angstrom": {"Si152": 1.442}}, {"atom": "Si170", "bonds_angstrom": {"O194": 1.604, "O246": 1.623, "O97": 1.628, "O118": 1.638}, "bond_angles_degrees": [103.3, 106.5, 108.7, 110.7, 111.0, 116.3]}, {"atom": "Si152", "bonds_angstrom": {"H248": 1.442, "O95": 1.615, "O213": 1.637, "O220": 1.639}, "bond_angles_degrees": [98.7, 103.4, 110.5, 110.6, 111.3, 121.6]}]}, "near_atoms_in_HSE06_angstrom": {"start": {"H248": [-0.03, 0.05, 2.15], "O246": [0.0, 0.84, 1.59], "H247": [-0.48, 1.5, 2.09], "Si152": [-1.11, -0.72, -1.01], "Si170": [0.95, 0.39, -1.38], "O213": [-2.26, 0.16, -0.22], "O194": [2.09, -0.37, -0.52], "O220": [-0.85, -2.13, -0.2], "O235": [1.6, -2.77, 0.49], "O118": [1.17, 0.08, -2.97], "O97": [1.28, 1.95, -1.12], "Si167": [-2.77, 1.68, -0.03], "O95": [-1.63, -1.14, -2.51], "Si145": [2.58, -1.88, -0.43], "O91": [-0.26, 3.55, 0.16], "Si171": [0.17, -3.38, 0.04], "O203": [-2.18, 2.48, -1.35], "O229": [-2.34, 2.71, 1.21], "Si169": [1.29, 3.21, -0.1], "O112": [-0.23, -1.33, 3.66], "Si172": [-1.33, 3.85, -1.04], "O182": [2.49, -2.51, -1.93], "O226": [2.06, 3.05, 1.28], "O196": [-3.35, 0.04, 2.72], "O116": [0.34, -4.23, -1.32], "Si151": [1.24, 0.43, -4.53], "O108": [2.05, 0.01, 4.17], "Si164": [-2.81, -1.5, -3.54], "O206": [-1.85, 1.77, 4.2], "Si146": [0.9, -0.97, 4.77], "Si175": [-3.3, 1.29, 3.75], "O237": [-3.93, -2.3, -2.69], "O184": [2.75, 0.91, -4.9]}, "top, those over 0.1 Å from the start": {"H248": [0.0, 0.0, 0.0], "O246": [0.65, 0.79, 0.52], "H247": [0.07, 1.55, 0.72], "Si152": [-1.2, -0.9, -1.0], "Si170": [1.34, 0.65, -1.19], "O213": [-2.37, 0.08, -0.3], "O194": [2.47, -0.36, -0.7], "O220": [-1.21, -2.36, -0.22], "O235": [1.35, -2.59, 0.34], "O118": [1.06, 0.32, -2.78], "O97": [1.92, 2.18, -1.2], "Si167": [-2.81, 1.62, -0.14], "Si145": [2.55, -1.94, -0.5], "O91": [-0.1, 3.26, -0.04], "Si171": [0.0, -3.42, -0.04], "O203": [-2.16, 2.41, -1.45], "O229": [-2.27, 2.61, 1.09], "Si169": [1.52, 3.38, -0.17], "Si172": [-1.23, 3.72, -1.13], "O182": [2.45, -2.59, -1.99], "O226": [2.13, 3.32, 1.29], "O116": [0.21, -4.18, -1.45], "Si151": [1.21, 0.52, -4.38], "O184": [2.74, 0.96, -4.73]}, "end, those over 0.1 Å from the start": {"H248": [0.0, -0.95, -1.39], "O246": [0.34, 0.82, -0.14], "H247": [0.08, 1.66, 0.26], "Si152": [-1.37, -1.15, -0.99], "Si170": [1.56, 0.86, -1.21], "O213": [-2.25, 0.04, -0.3], "O194": [2.58, -0.24, -0.65], "O220": [-1.3, -2.46, -0.01], "O235": [1.31, -2.47, 0.38], "O118": [1.18, 0.49, -2.76], "O97": [2.21, 2.35, -1.11], "Si167": [-2.67, 1.59, -0.13], "O95": [-1.99, -1.54, -2.44], "Si145": [2.52, -1.83, -0.48], "O91": [0.05, 3.37, -0.02], "Si171": [0.02, -3.4, 0.04], "O203": [-2.02, 2.4, -1.43], "O229": [-2.15, 2.6, 1.1], "Si169": [1.67, 3.53, -0.13], "Si172": [-1.12, 3.74, -1.11], "O182": [2.31, -2.42, -1.99], "O226": [2.25, 3.5, 1.34], "O116": [0.2, -4.12, -1.4], "Si151": [1.26, 0.59, -4.37], "Si164": [-3.04, -1.57, -3.63], "O237": [-4.37, -2.24, -2.98], "O184": [2.79, 0.98, -4.77]}}, "other_routes_in_r²SCAN": ["It came to the given one's energies again.", "Its top lies 0.02 eV over the given one's."], "run_times": ["r²SCAN relaxation in our DFT code (245 atoms): 64 s on 16 vCPUs (AMD EPYC).", "r²SCAN single point with a search for lower states in our DFT code, 5 runs (244 to 247 atoms): 119 to 260 s each on 16 vCPUs (AMD EPYC).", "sketches of the reaction's routes from a model of springs: 5 s on 2 vCPUs (AMD EPYC).", "searches for saddles and their ends with a learned potential, and not DFT (247 atoms): 71 s on one shared H100.", "r²SCAN single point in our DFT code, 4 runs (247 atoms): 58 to 75 s each on 16 vCPUs (AMD EPYC, Intel Xeon).", "r²SCAN relaxation of a reaction's end in our DFT code, 9 runs (244 to 247 atoms): 100 to 188 s each on 16 vCPUs (AMD EPYC, Intel Xeon).", "r²SCAN elastic band in our DFT code, 3 runs (247 atoms): 1,217 to 1,590 s each on 16 vCPUs (Intel Xeon).", "HSE06 relaxation in our DFT code (245 atoms): 499 s on 16 vCPUs (AMD EPYC).", "HSE06 single point with a search for lower states in our DFT code, 5 runs (244 to 247 atoms): 34 to 43 s each on one H200.", "HSE06 relaxation of a reaction's end in our DFT code, 2 runs (247 atoms): 18 to 19 s each on one H100.", "HSE06 elastic band in our DFT code (247 atoms): 134 s on one H200.", "HSE06 relaxation of a reaction's end in our DFT code (244 atoms): 16 s on one H200.", "HISS single point with a search for lower states in our DFT code, 4 runs (244 to 247 atoms): 54 to 63 s each on one H200.", "HISS single point with a search for lower states in our DFT code (247 atoms): 62 s on one H100.", "RPBE single point with a search for lower states in our DFT code, 5 runs (244 to 247 atoms): 85 to 134 s each on 16 vCPUs (AMD EPYC).", "r²SCAN+rVV10 single point with a search for lower states in our DFT code, 5 runs (244 to 247 atoms): 113 to 202 s each on 16 vCPUs (AMD EPYC).", "r²SCAN displacements of hydrogen in our DFT code, 3 runs (247 atoms): 183 to 216 s each on 16 vCPUs (AMD EPYC, Intel Xeon)."]}